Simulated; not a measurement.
{"formula": "LiCaMoO4Cl", "space_group": "P2_1/m", "property": "effective masses", "method": {"name": "r²SCAN without spin–orbit coupling or phonons, as the bare bands' conductivity masses, averaged over each edge's carriers at 300 K", "program": "The DFT code and BoltzTraP2 26.3.1"}, "notes": ["A carrier's mass is the harmonic mean over directions.", "The distance to the next band is the least at one k-point, among the states within 0.1 eV of the edge.", "A density-of-states mass gives the effective density of states at 300 K, and can lie under the conductivity mass where a band isn't parabolic.", "Coordinates of k are in the reciprocal axes of the conventional cell.", "The remaining notes are on the crystal's structure and ground state.", "In a wide-gap oxide of Ti, V, Nb, Ta, Mo or W, the gap in r²SCAN is typically 0 to 15% below the measured edge of absorption, by our tests."], "caution": "Some of these results are doubtful; see the notes after them.", "values": {"electron_mass_mₑ": 4.0, "electron_masses_by_direction_mₑ": {"along c": 2.0, "along b": 4.2, "along a": 38}, "electron_density_of_states_mass_mₑ": 6.5, "effective_density_of_conduction_states_at_300_K_per_cm3": 4.2e+20, "conduction_bottom_at": "Γ", "distance_to_the_next_conduction_band_eV": 0.08, "hole_mass_mₑ": 12, "hole_masses_by_direction_mₑ": {"along b": 6.5, "along a": 15, "normal to the ab plane": 34}, "hole_density_of_states_mass_mₑ": 9.8, "effective_density_of_valence_states_at_300_K_per_cm3": 7.7e+20, "valence_top_at": "zone-boundary point k = (0.5, 0, 0)", "distance_to_the_next_valence_band_eV": 0.03}, "structure": {"cell": {"a": 5.3, "b": 7.322, "c": 7.464, "beta": 91.82}, "sites": [["Li", "2a", 0, 0, 0], ["Ca", "2e", 0.3267, 0.25, 0.2679], ["Mo", "2e", 0.5201, 0.25, 0.7854], ["O", "2e", 0.2736, 0.25, 0.9413], ["O", "2e", 0.3832, 0.25, 0.5691], ["O", "4f", 0.2877, 0.5529, 0.1866], ["Cl", "2e", 0.8228, 0.25, 0.2134]], "relaxed_in": "r²SCAN", "starting_structure": "a calculated one from the Open Quantum Materials Database"}, "ground_state": {"method": "r²SCAN", "program": "dft", "energy_above_hull_meV_per_atom": 57, "magnetic_order": "none"}, "notes_on_the_results": {"on_the_method": {"known_error": "We have no test on bands as narrow as its electrons' and holes', whose masses depend strongly on the functional, and whose real carriers often hop as small polarons."}}, "run_times": {"this_property": ["r²SCAN single point with band energies, 5 runs (16 atoms, 36 k-points): from 8 s (bands at 63 k-points) to 25 s (bands at 296 k-points) on 16 vCPUs, summing to 84 s.", "BoltzTraP2, band interpolation and Boltzmann transport (16 atoms, 10 bands, 445 irreducible k-points): 7 s on 4 vCPUs (Intel Xeon).", "Together these used 23 vCPU-minutes."]}}